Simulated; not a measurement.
{"formula": "LaNi2Ga4", "space_group": "Pnma", "property": "Bader charges", "method": {"name": "r²SCAN, with Bader's analysis of the density", "program": "our DFT code", "known_error": "In our tests on over 100 crystals, our DFT code's and VASP's mean charges of an element differed by 0.01 e in the median, and by about 0.3 e at most, in perchlorates, where our DFT code's match a calculation with all the electrons."}, "notes": ["Sites are numbered by element in the order of the structure's list, and are given only where an element's atoms differ by 0.05 e or more.", "A Bader charge is not an oxidation state: in a salt it's usually smaller, and in an alloy it also counts how the atoms share the space.", "Our own script averages the atoms' charges, and gives any maximum of the density on a bond between two like atoms of a non-metal or metalloid to those atoms.", "Electrons between the atoms, as in an electride, count as an atom's unless the density has a maximum there."], "values": {"mean_charges_e": {"La": 1.48, "Ni": -0.65, "Ga": -0.04}, "charges_of_unlike_sites_e": {"Ni1": -0.72, "Ni2": -0.58, "Ga1": 0.12, "Ga2": -0.07, "Ga3": 0.03, "Ga4": -0.26}, "mean_basin_volumes_Å3": {"La": 22.3, "Ni": 15.4, "Ga": 16.3}}, "structure": {"cell": {"a": 16.839, "b": 4.061, "c": 6.913}, "sites": [["La", "4c", 0.119, 0.25, 0.0194], ["Ni", "4c", 0.2352, 0.25, 0.5511], ["Ni", "4c", 0.4654, 0.25, 0.8556], ["Ga", "4c", 0.097, 0.25, 0.5057], ["Ga", "4c", 0.2956, 0.25, 0.2354], ["Ga", "4c", 0.3125, 0.25, 0.8497], ["Ga", "4c", 0.4625, 0.25, 0.2264]], "relaxed_in": "r²SCAN", "starting_structure": "a calculated one from the Alexandria database"}, "ground_state": {"method": "r²SCAN", "program": "our DFT code", "energy_above_hull_meV_per_atom": 18, "magnetic_order": "none"}, "run_times": {"this_property": ["Our DFT code, r²SCAN single point with Bader charges (28 atoms, 180 k-points): 94 s on 16 vCPUs (Intel Xeon)."]}}